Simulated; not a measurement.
{"formula": "Hf2MnCo2", "space_group": "Immm", "property": "magnetic ground state among collinear orders", "method": {"name": "r²SCAN", "program": "dft", "known_error": "On metals of V to Ni other than oxides and halides in our tests, it told rightly whether a magnet has a net moment or is an antiferromagnet in 82 of 96, made strong magnets' net moments 14% too large on average, and gave moments to 13 of 22 that have no magnetic order. Its competing phases and elements may have used any of our builds. Put on one zero, their energies agreed within 0.13 meV per atom in nine of ten, but about one magnetic run in fifty ended in another state."}, "notes": ["The moments are spins alone, and a site's is that within a sphere whose radius is about 0.4 of its atom's shortest bond.", "The values with spin–orbit coupling rest on a further run, with no atom moved and the spins started along c. All the others leave it out.", "r²SCAN puts the magnetic metals Cr, Fe and Co too low in energy beside many of their compounds, so one that has been made can seem unstable, most of all where that element is among its competing phases.", "Plain r²SCAN's moments in the antiferromagnetic metals that we tested were about right where the measured ones are large, but 1 to 2 μB too high where those are about 2 μB or less. Plain r²SCAN also gives moments, small or large, to many metals that have no magnetic order."], "caution": "Some of these results are doubtful; see the notes after them.", "values": {"magnetic_order": "antiferromagnetic", "kind_of_order_is_decided_in_this_method": true, "net_moment_μB_per_formula_unit": 0.0, "site_moments_μB": {"Hf": [0.13, -0.13], "Mn": [3.3, -3.3], "Co": [0.89, -0.89]}, "with_spin_orbit": {"sizes_of_spin_moments_μB": {"Mn": 3.3, "Co": 0.88}}, "without_it_on_the_same_k_points": {"sizes_of_spin_moments_μB": {"Mn": 3.3, "Co": 0.88}}, "list_of_orders": [{"order": "the ground state's order (spins opposed in none of the Mn–Mn pairs at 3.99 Å, half at 4.99 Å and all at 5.17 Å)", "energy_meV_per_magnetic_atom": -17.2}, {"order": "spins opposed in none of the Mn–Mn pairs at 3.99 Å, all at 4.99 Å and none at 5.17 Å", "energy_meV_per_magnetic_atom": -10.6}, {"order": "parallel spins", "energy_meV_per_magnetic_atom": 0}, {"order": "spins opposed in all of the Mn–Mn pairs at 3.99 Å, half at 4.99 Å and none at 5.17 Å", "energy_meV_per_magnetic_atom": 14.5}]}, "structure": {"cell": {"a": 3.961, "b": 5.181, "c": 7.54}, "sites": [["Hf", "4i", 0, 0, 0.295], ["Mn", "2b", 0, 0.5, 0.5], ["Co", "4g", 0, 0.272, 0]], "relaxed_in": "r²SCAN", "starting_structure": "a calculated one from the Alexandria database"}, "ground_state": {"method": "r²SCAN", "program": "dft", "energy_above_hull_meV_per_atom": 107}, "notes_on_the_results": {"notes": ["By their coarse meshes of k-points, the list's energies can be several meV off.", "Spins are opposed in all of the Co–Co pairs at 2.36 Å and in none of the Co–Mn pairs at 2.43 Å. The spins form (011) layers 1.2 to 1.9 Å apart, three up and three down.", "This is the lowest state found from 11 collinear starts. The list's distances and energies, per Mn or Co atom, are from rougher runs with fewer k-points, on the structure relaxed from parallel spins. With the two compared states relaxed and with the full k-points, this state lies 21 meV per Mn or Co atom below parallel spins. The list leaves out further states, from +19.4 up.", "In its magnetic order, a distortion strains the crystal by up to 0.9% and shifts atoms by up to 0.02 Å, which is averaged out in the structure that is given."]}}